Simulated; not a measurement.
{"formula": "La3Co13B2", "space_group": "P6/mmm", "property": "magnetic ground state among collinear orders", "method": {"name": "r²SCAN", "program": "dft", "known_error": "On metals of V to Ni other than oxides and halides in our tests, it told rightly whether a magnet has a net moment or is an antiferromagnet in 82 of 96, made strong magnets' net moments 14% too large on average, and gave moments to 13 of 22 that have no magnetic order. Its competing phases and elements may have used any of our builds. Put on one zero, their energies agreed within 0.13 meV per atom in nine of ten, but about one magnetic run in fifty ended in another state."}, "notes": ["The moments are spins alone, and a site's is that within a sphere whose radius is about 0.4 of its atom's shortest bond.", "A label such as La1 counts that element's sites, in the structure's order.", "Moments that are too large can reverse the polarisation's sign, as they do in iron.", "r²SCAN puts the magnetic metals Cr, Fe and Co too low in energy beside many of their compounds, so one that has been made can seem unstable, most of all where that element is among its competing phases.", "In our tests r²SCAN made most magnetic metals' net moments too large, a few by over half. A weak moment can be several times too large, and even a large one may not be real."], "caution": "Some of these results are doubtful; see the notes after them.", "structure": {"cell": {"a": 5.159, "c": 10.553}, "sites": [["La", "1a", 0, 0, 0], ["La", "2e", 0, 0, 0.319], ["Co", "3g", 0.5, 0, 0.5], ["Co", "4h", "1/3", "2/3", 0.3215], ["Co", "6i", 0.5, 0, 0.135], ["B", "2c", "1/3", "2/3", 0]], "relaxed_in": "r²SCAN", "starting_structure": "a guess, made by putting other elements into another crystal's structure, and relaxing or resizing it with learned potentials"}, "values": {"magnetic_order": "ferromagnetic", "kind_of_order_is_decided_in_this_method": true, "net_moment_μB_per_formula_unit": 16.44, "magnetisation_T": 0.79, "site_moments_μB": {"La1": -0.2, "La2": -0.23, "Co1": 1.84, "Co2": 1.93, "Co3": 1.03, "B": -0.07}, "spin_polarisation_at_fermi_level_percent": -62, "list_of_orders": [{"order": "parallel spins", "energy_meV_per_magnetic_atom": -1.5}, {"order": "spins opposed in none of the Co1–Co2 pairs at 2.40 Å and all of the Co3–Co3 pairs at 2.85 Å", "energy_meV_per_magnetic_atom": 6.8}, {"order": "spins opposed in half of the Co1–Co2 pairs at 2.40 Å and all of the Co3–Co3 pairs at 2.85 Å", "energy_meV_per_magnetic_atom": 89}, {"order": "spins opposed in all of the Co1–Co2 pairs at 2.40 Å and all of the Co3–Co3 pairs at 2.85 Å", "energy_meV_per_magnetic_atom": 131}]}, "ground_state": {"method": "r²SCAN", "program": "dft", "energy_above_hull_meV_per_atom": 94}, "notes_on_the_results": {"notes": ["By their coarse meshes of k-points, the list's energies can be several meV off.", "The polarisation is averaged over about 0.1 eV, and is negative since it favours the minority spin.", "This is the lowest state found from 15 collinear starts. The list's distances and energies, per Co, are from rougher runs with fewer k-points, on the structure relaxed from parallel spins. With the two compared states relaxed and with the full k-points, the best other state lies 5.7 meV per Co higher. The list leaves out further states, from +92 up."]}}